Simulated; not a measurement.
{"formula": "ZrTi2Co", "space_group": "Cmcm", "property": "plasma frequency and Fermi velocity", "method": {"name": "r²SCAN", "program": "The DFT code and BoltzTraP2 26.3.1", "known_error": "In our tests on 28 metals, its plasma frequencies missed the measured ones by 13% in the median and were mostly too high, most of all in the magnets Fe and FeSn, at 1.7 and 2.6 times the measured."}, "notes": ["BoltzTraP2 interpolated the bands from 261 irreducible k-points. The sums over the Fermi surface are at 300 K, without spin–orbit coupling. The plasma frequency is Drude's, unscreened. All electrons are taken to have one mean free path λ, which isn't calculated. Correlations that make electrons heavier are left out.", "The remaining notes are on the crystal's structure and ground state.", "r²SCAN puts the magnetic metals Cr, Fe and Co too low in energy beside many of their compounds, so one that has been made can seem unstable, most of all where that element is among its competing phases."], "values": {"plasma_frequency_eV": 3.3, "rms_fermi_velocity_1e5_m_per_s": 2.81, "resistivity_times_mean_free_path_1e-16_ohm_m2": 14.2, "lowest_plasma_frequency_eV": 2.79, "highest_plasma_frequency_eV": 4.0, "resistivity_times_mean_free_path_along_best_axis_1e-16_ohm_m2": 10.9, "resistivity_times_mean_free_path_along_worst_axis_1e-16_ohm_m2": 22.4}, "structure": {"cell": {"a": 4.204, "b": 10.092, "c": 6.32}, "sites": [["Zr", "4c", 0, 0.0548, 0.25], ["Ti", "8f", 0, 0.3528, 0.039], ["Co", "4c", 0, 0.7942, 0.25]], "relaxed_in": "r²SCAN", "starting_structure": "a calculated one from the Open Quantum Materials Database"}, "ground_state": {"method": "r²SCAN", "program": "dft", "energy_above_hull_meV_per_atom": 45, "magnetic_order": "none"}, "notes_on_the_results": {"notes": ["The plasma frequency is 4.00 eV along c, 2.97 along a and 2.79 along b, with a root mean square of 3.30. On their own k-mesh, these sums have 0.88 states per eV and atom at the Fermi level.", "The resistivity times λ is 10.9 × 10⁻¹⁶ Ω m² along c, 13.3 along a and 22.4 along b, with a harmonic mean of 14.2."]}, "run_times": {"this_property": ["r²SCAN single point with band energies (8 atoms, 320 k-points, bands at 108 k-points): 20 s on 4 vCPUs (AMD EPYC).", "r²SCAN single point with band energies, 2 runs (8 atoms, 320 k-points): 11 s (bands at 261 k-points) and 13 s (bands at 320 k-points) on 16 vCPUs (AMD EPYC).", "BoltzTraP2, band interpolation and Boltzmann transport, 2 runs (8 atoms, 7 bands): 4 s (108 irreducible k-points) and 5 s (261 irreducible k-points) on 4 vCPUs (AMD EPYC).", "Together these used 8.3 vCPU-minutes."]}}